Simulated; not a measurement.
{"formula": "Ga4SnSe7", "space_group": "Pc", "property": "dielectric response", "method": {"name": "r²SCAN perturbation theory for the field, and r²SCAN+rVV10 finite displacements for the vibrations, at 0 K", "program": "dft", "known_error": "In our tests against measurements, in r²SCAN, electronic permittivities of main-group and closed-shell compounds were typically 4% too high (65 crystals), and static ones under 20 were 4% off (85, mostly measured at room temperature)."}, "notes": ["The indices and the reflectance, at normal incidence, hold well below the gap and above the vibrations, and the polarisability is by Clausius and Mossotti's relation. A single permittivity is a mean over directions, and the single index and the reflectance follow from the mean electronic permittivity. The principal indices are listed lowest first, and the birefringence is their spread.", "Tensors have x along a and y in the plane of a and b, and a Born tensor is that of the atom at its site's listed position, with a row for each direction of the field. An element's sites are numbered in the structure's order.", "The listed frequencies are harmonic, at Γ and transverse, with each degenerate set given once. Stability away from Γ wasn't calculated.", "The static permittivity is for a cell that keeps its shape, so it leaves out any part from a piezoelectric strain.", "The values leave out spin–orbit coupling.", "The remaining notes are on the crystal's structure and ground state.", "The gap in r²SCAN+rVV10 is typically 20 to 30% too narrow, by our tests."], "values": {"static_permittivity": 14.8, "electronic_permittivity": 6.81, "ionic_permittivity": 8.04, "refractive_index": 2.61, "principal_refractive_indices": [2.536, 2.638, 2.651], "birefringence": 0.115, "reflectance_below_the_gap": 0.199, "electronic_polarisability_Å3_per_formula_unit": 49.8, "static_permittivity_tensor": [[14.5, 0, 1.9], [0, 8.86, 0], [1.9, 0, 21.2]], "electronic_permittivity_tensor": [[6.96, 0, -0.01], [0, 6.43, 0], [-0.01, 0, 7.03]], "born_charges_e": [{"site": "Ga1", "mean": 2.4, "tensor": [[2.71, -0.34, -0.29], [0.36, 2.57, 0.64], [-0.32, 1.07, 1.93]]}, {"site": "Ga2", "mean": 2.53, "tensor": [[2.44, 0.01, 0.08], [0.15, 2.78, 0.79], [0.13, 0.63, 2.38]]}, {"site": "Ga3", "mean": 2.54, "tensor": [[2.79, 0.14, -0.29], [0.13, 1.98, -0.27], [0.15, -0.12, 2.84]]}, {"site": "Ga4", "mean": 2.45, "tensor": [[2.71, 0.36, 0.25], [-0.37, 2.51, 0.57], [0.36, 0.92, 2.14]]}, {"site": "Sn", "mean": 2.64, "tensor": [[2.83, -0.24, 0.19], [-0.16, 1.47, 0.07], [-0.08, 0.11, 3.62]]}, {"site": "Se1", "mean": -1.73, "tensor": [[-2.37, 0.36, -0.28], [-0.02, -1.13, -0.29], [-0.21, -0.51, -1.68]]}, {"site": "Se2", "mean": -1.74, "tensor": [[-2.21, 0.01, -0.15], [0.04, -2.22, 0.05], [-0.06, -0.07, -0.79]]}, {"site": "Se3", "mean": -1.72, "tensor": [[-1.33, -0.02, 0.08], [-0.17, -1.68, -0.73], [-0.06, -0.64, -2.14]]}, {"site": "Se4", "mean": -1.89, "tensor": [[-1.42, 0.53, 0.38], [0.37, -2.0, 0.23], [0.23, 0.28, -2.24]]}, {"site": "Se5", "mean": -1.71, "tensor": [[-2.28, -0.26, 0.37], [-0.01, -1.17, -0.43], [0.16, -0.36, -1.69]]}, {"site": "Se6", "mean": -1.85, "tensor": [[-2.44, 0.03, 0.02], [0.04, -1.0, -0.16], [0.04, -0.66, -2.11]]}, {"site": "Se7", "mean": -1.93, "tensor": [[-1.45, -0.45, -0.36], [-0.46, -2.1, 0.09], [-0.32, 0.78, -2.25]]}], "infrared_active_frequencies_cm-1": [29, 33, 35, 36, 39, 47, 51, 55, 59, 64, 70, 74, 76, 77, 79, 80, 80, 81, 82, 88, 90, 94, 101, 101, 105, 108, 109, 111, 115, 120, 122, 132, 136, 150, 150, 173, 179, 182, 184, 185, 190, 194, 196, 203, 206, 216, 217, 219, 226, 227, 228, 233, 234, 235, 238, 243, 243, 249, 249, 251, 254, 259, 261, 271, 271, 278, 284, 287, 291], "permittivity_that_each_adds": [0.01, 0.8, 0.05, 3.0, 0.62, 0.01, 0.0, 0.0, 0.01, 0.32, 0.0, 0.07, 0.0, 0.27, 0.0, 0.04, 0.01, 0.09, 0.0, 0.09, 0.01, 0.0, 0.05, 0.4, 0.03, 0.02, 0.01, 0.02, 0.0, 0.02, 0.01, 0.03, 0.03, 0.3, 0.0, 0.0, 0.01, 0.02, 0.03, 0.05, 0.02, 0.01, 0.0, 0.0, 0.01, 0.24, 0.2, 0.07, 0.01, 0.28, 0.01, 0.0, 0.02, 0.04, 0.04, 0.14, 0.0, 0.0, 0.06, 0.08, 0.08, 0.01, 0.0, 0.0, 0.08, 0.06, 0.05, 0.07, 0.0], "other_optical_frequencies_cm-1": [], "highest_polar_longitudinal_frequency_cm-1": 296}, "structure": {"cell": {"a": 7.592, "b": 6.676, "c": 13.044, "beta": 106.78}, "sites": [["Ga", "2a", 0, 0.0614, 0], ["Ga", "2a", 0.2489, 0.4238, 0.5076], ["Ga", "2a", 0.3726, 0.2476, 0.2429], ["Ga", "2a", 0.5031, 0.073, 0.0028], ["Sn", "2a", 0.847, 0.3685, 0.1936], ["Se", "2a", 0.0909, 0.0583, 0.194], ["Se", "2a", 0.2115, 0.2444, 0.9232], ["Se", "2a", 0.3727, 0.413, 0.695], ["Se", "2a", 0.487, 0.2683, 0.4393], ["Se", "2a", 0.6096, 0.0537, 0.1965], ["Se", "2a", 0.7293, 0.2676, 0.9535], ["Se", "2a", 0.9539, 0.2745, 0.4344]], "relaxed_in": "r²SCAN+rVV10", "starting_structure": "a measured one from the Crystallography Open Database"}, "ground_state": {"method": "r²SCAN+rVV10", "program": "dft", "energy_above_hull_meV_per_atom": 0, "magnetic_order": "none"}, "notes_on_the_results": {"notes": ["Of the 8.04 that the ions add to the mean permittivity, 3.00 comes from the vibration at 36 cm⁻¹ (kinetic energy 52% Se and 43% Sn) and 0.80 from that at 33 cm⁻¹ (50% Se, 27% Ga and 24% Sn). The polar vibrations' mean frequency, weighted by what each adds and taken over inverse squares, is 46 cm⁻¹.", "The lowest optical vibration's kinetic energy is 65% Se and 25% Ga, and the highest one's 63% Ga and 36% Se."]}, "run_times": {"this_property": ["r²SCAN+rVV10 finite-difference Γ-point phonons with their ground state (24 atoms, 24 k-points): 9.2 min on 16 vCPUs (AMD EPYC).", "r²SCAN DFPT permittivity and Born charges with their ground state (24 atoms, 24 k-points, further k-points of its own for the field's response): 4.6 min on 16 vCPUs (AMD EPYC).", "Together these used 3.7 vCPU-hours."]}}